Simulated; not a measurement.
{"formula": "ZrCoPtIn", "space_group": "F-43m", "property": "magnetic moments under pressure", "method": {"name": "r²SCAN, from cells of slightly less and more volume with the shape and atoms relaxed, at 0 K", "program": "dft", "known_error": "In our tests of r²SCAN on three strongly magnetic metals, the net moment's fall with pressure was within 12% of the measured one in two of them, but three times too small in YFe₂, and in 29 crystals whose d ln m/d ln V was 1 or more, another meta-GGA found no magnetic order in half, and typically differed by a factor of two in the rest."}, "notes": ["The values leave out spin–orbit coupling.", "The remaining notes are on the crystal's structure and ground state.", "r²SCAN puts the magnetic metals Cr, Fe and Co too low in energy beside many of their compounds, so one that has been made can seem unstable, most of all where that element is among its competing phases.", "r²SCAN can give a metal moments that are too large, or that the real one lacks, and can choose the wrong order."], "caution": "The crystal's structure or ground state is in some doubt; see the notes after the results.", "structure": {"cell": {"a": 6.487}, "sites": [["Zr", "4a", 0, 0, 0], ["Co", "4c", 0.25, 0.25, 0.25], ["Pt", "4d", 0.75, 0.75, 0.75], ["In", "4b", 0.5, 0.5, 0.5]], "relaxed_in": "r²SCAN", "starting_structure": "a calculated one from the Open Quantum Materials Database"}, "values": {"log_moment_slope_with_log_volume": 0.47, "hydrostatic_bulk_modulus_GPa": 160}, "ground_state": {"method": "r²SCAN", "program": "dft", "energy_above_hull_meV_per_atom": 37, "magnetic_order": "antiferromagnetic", "kind_of_order_is_decided_in_this_method": false}, "notes_on_the_results": {"notes": ["With 2% less and more volume (steps of 0.02 in ln V), and the shape and atoms relaxed, in the same magnetic order, the pressure changes by +3.35 and −3.05 GPa, which is a bulk modulus of 160 GPa.", "The integral of the spin density's size, which is 0.52 μB per atom, changes by −0.94% when squeezed and by +0.93% when stretched, so d ln m/d ln V is 0.47.", "The remaining notes are on the crystal's structure and ground state.", "The magnetic order is undecided, since the lowest states are too close to rank with confidence."]}, "run_times": {"this_property": ["r²SCAN relaxation in a fixed cell, 5 runs (8 atoms, 640 k-points, spin-polarised, 1 step): 23 to 39 s each on 16 vCPUs (Intel Xeon), summing to 2.5 min."]}}